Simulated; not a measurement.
{"formula": "CuSnF6", "space_group": "P-1", "property": "infrared spectrum", "method": {"name": "r²SCAN, from the harmonic vibrations at Γ and the Born charges, with those charges from Berry phases, and with the electronic permittivity in HSE06", "program": "dft", "known_error": "In our tests of r²SCAN on 200 measured infrared and Raman lines of 41 crystals, half of the frequencies were within 1.6% and nine in ten within 7%, soft ones worst, but no intensity was compared with a measurement; none of those tests was on a magnet."}, "notes": ["In our tests HSE06's electronic permittivity was 5% below the measured one in MnO, and 7 to 25% below PBEsol+U's in four oxides.", "By symmetry, the optical modes are 9Ag, seen in Raman spectra alone; and 12Au, seen in infrared spectra alone.", "Only a few kinds of bond are examined in naming a mode's motion, so it may also stretch others.", "The lines are at their harmonic, transverse frequencies. Stability away from Γ wasn't calculated. Intensities are areas, averaged over directions and for a mole of the formula as it's written. A relative one has the largest as 100, and is null where symmetry forbids the line. Only the main shares of the kinetic energy are given.", "The values leave out spin–orbit coupling.", "The remaining notes are on the crystal's structure and ground state.", "r²SCAN can choose the wrong magnetic order, or give one to a crystal that really has none."], "caution": "Some of these results are doubtful; see the notes after them.", "values": {"infrared_active_lines": 12, "strongest_line_cm-1": 541, "its_intensity_km_per_mol": 484, "total_intensity_km_per_mol": 1850, "highest_polar_longitudinal_frequency_cm-1": 656, "lines": [{"frequency_cm-1": 110, "symmetry": "Ag", "relative_intensity": null, "raman_active": true, "kinetic_energy": "F 100%"}, {"frequency_cm-1": 129, "symmetry": "Ag", "relative_intensity": null, "raman_active": true, "kinetic_energy": "F 100%"}, {"frequency_cm-1": 137, "symmetry": "Au", "relative_intensity": 8, "raman_active": false, "kinetic_energy": "F 88%"}, {"frequency_cm-1": 164, "symmetry": "Au", "relative_intensity": 11, "raman_active": false, "kinetic_energy": "F 58%, Cu 30%"}, {"frequency_cm-1": 166, "symmetry": "Au", "relative_intensity": 7, "raman_active": false, "kinetic_energy": "F 52%, Cu 35%"}, {"frequency_cm-1": 182, "symmetry": "Au", "relative_intensity": 23, "raman_active": false, "kinetic_energy": "F 56%, Cu 32%"}, {"frequency_cm-1": 203, "symmetry": "Au", "relative_intensity": 9, "raman_active": false, "kinetic_energy": "F 58%, Sn 25%, Cu 17%"}, {"frequency_cm-1": 204, "symmetry": "Au", "relative_intensity": 24, "raman_active": false, "kinetic_energy": "F 69%, Cu 17%"}, {"frequency_cm-1": 205, "symmetry": "Ag", "relative_intensity": null, "raman_active": true, "kinetic_energy": "F 100%"}, {"frequency_cm-1": 236, "symmetry": "Au", "relative_intensity": 22, "raman_active": false, "kinetic_energy": "F 64%, Sn 28%"}, {"frequency_cm-1": 258, "symmetry": "Ag", "relative_intensity": null, "raman_active": true, "kinetic_energy": "F 100%"}, {"frequency_cm-1": 266, "symmetry": "Ag", "relative_intensity": null, "raman_active": true, "kinetic_energy": "F 100%"}, {"frequency_cm-1": 273, "symmetry": "Ag", "relative_intensity": null, "raman_active": true, "kinetic_energy": "F 100%"}, {"frequency_cm-1": 347, "symmetry": "Au", "relative_intensity": 12, "raman_active": false, "kinetic_energy": "Cu 40%, F 39%, Sn 20%"}, {"frequency_cm-1": 354, "symmetry": "Au", "relative_intensity": 22, "raman_active": false, "kinetic_energy": "F 45%, Cu 37%, Sn 18%"}, {"frequency_cm-1": 378, "symmetry": "Ag", "relative_intensity": null, "raman_active": true, "kinetic_energy": "F 100%", "motion": "stretches Sn–F"}, {"frequency_cm-1": 480, "symmetry": "Ag", "relative_intensity": null, "raman_active": true, "kinetic_energy": "F 100%", "motion": "stretches Sn–F"}, {"frequency_cm-1": 541, "symmetry": "Au", "relative_intensity": 100, "raman_active": false, "kinetic_energy": "F 87%", "motion": "stretches Sn–F and Cu–F"}, {"frequency_cm-1": 547, "symmetry": "Au", "relative_intensity": 86, "raman_active": false, "kinetic_energy": "F 88%", "motion": "stretches Sn–F and Cu–F"}, {"frequency_cm-1": 594, "symmetry": "Au", "relative_intensity": 59, "raman_active": false, "kinetic_energy": "F 80%, Sn 20%", "motion": "stretches Sn–F"}, {"frequency_cm-1": 612, "symmetry": "Ag", "relative_intensity": null, "raman_active": true, "kinetic_energy": "F 100%", "motion": "stretches Sn–F and Cu–F"}]}, "structure": {"cell": {"a": 5.024, "b": 5.081, "c": 5.405, "alpha": 63.18, "beta": 89.67, "gamma": 62.09}, "sites": [["Cu", "1a", 0, 0, 0], ["Sn", "1f", 0.5, 0, 0.5], ["F", "2i", 0.1216, 0.1245, 0.2482], ["F", "2i", 0.2431, 0.1372, 0.7515], ["F", "2i", 0.4059, 0.4702, 0.2645]], "relaxed_in": "r²SCAN", "starting_structure": "a calculated one from the Materials Project"}, "ground_state": {"method": "r²SCAN", "program": "dft", "energy_above_hull_meV_per_atom": 0, "magnetic_order": "antiferromagnetic", "kind_of_order_is_decided_in_this_method": false}, "notes_on_the_results": {"notes": ["The second strongest line, at 547 cm⁻¹, is 86% as strong as the strongest, so a small error could make them change places.", "The Born charges, as means over directions and each element's atoms, are 2.25 for Cu, 3.95 for Sn and −1.03 for F. A line's dipole needn't follow from the mean Born charges, since their principal values run from −1.86 to −0.62 for F.", "The remaining notes are on the crystal's structure and ground state.", "The crystal's relaxation began in space group R-3 with 8 atoms in the primitive cell, and didn't keep that symmetry.", "The magnetic order is undecided, since the lowest states are too close to rank with confidence.", "Without a U, the gap in r²SCAN of a compound with moments on an open d shell can be several times too narrow."]}, "run_times": {"this_property": ["r²SCAN finite-difference Γ-point phonons with their ground state (16 atoms, 108 k-points, spin-polarised): 12 min on 16 vCPUs (Intel Xeon).", "r²SCAN single point with Berry-phase polarisation, 25 runs (16 atoms, 280 k-points, spin-polarised): 17 s to 2.0 min each on 16 vCPUs, summing to 17 min.", "HSE06 single point (16 atoms, 36 k-points, spin-polarised): 53 s on 16 vCPUs (Intel Xeon).", "HSE06 DFPT permittivity and Born charges with their ground state (16 atoms, 36 k-points, further k-points of its own for the field's response, spin-polarised): 4.4 min on 32 vCPUs (Intel Xeon).", "Together these used 10 vCPU-hours."]}}